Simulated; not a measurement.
{"formula": "Na2Mn(AsO4)(CO3)", "space_group": "P2_1/m", "property": "magnetocrystalline anisotropy and orbital moments", "method": {"name": "r²SCAN with spin–orbit coupling, in the projected form, by second variation", "program": "dft", "known_error": "Our tests hardly cover such a crystal, and so don't give its error. r²SCAN has no unique form for spins that can tilt. On 60 random magnets with small cells, in the DFT code but with older PAW data and coarser k-meshes, the spin–orbit part in its multicollinear form, which we trust less, differed from the projected form's by a median of 21%, and had the other sign for 6. In the projected form, second variation came within 10% of self-consistent runs for 56 of the 58 of those that had both."}, "notes": ["These values belong to the calculated collinear order, which may well not be the real one, and another order would have others.", "The anisotropy field is 2K/M, the magnetic hardness is √(K/μ₀M²), and the bound on the energy product is for a coercivity as large as that field.", "None of the insulators with first-row d³ or high-spin d⁵ ions that we set against measurement had a measured anisotropy over 0.3 meV per magnetic atom. Where the calculated one was larger, PBE and r²SCAN have differed by as much as a factor of two or three.", "The anisotropy is for 0 K, and includes the dipolar energy. We haven't tested the orbital moments against measurements.", "An element's sites are numbered as they come in the structure.", "The remaining notes are on the crystal's structure and ground state.", "In our tests on oxides, the gap in r²SCAN with a U missed measured ones by 0.5 eV on average, and was about as often too wide as too narrow.", "r²SCAN+U can choose the wrong magnetic order, or give one to a crystal that really has none."], "caution": "Some of these results are doubtful; see the notes after them.", "values": {"anisotropy_constant_MJ_per_m3": 0.42, "anisotropy_energy_meV_per_magnetic_atom": 0.42, "easy_axis": "[1 0 −0.29]", "hard_axis": "[0.85 0 1]", "direction_is_clear_of_the_known_error": null, "anisotropy_field_T": 3.6, "magnetic_hardness_parameter": 2.49, "bound_on_the_energy_product_kJ_per_m3": 17, "spin_magnetisation_T": 0.29, "orbital_moments_μB": {"spins along [1 0 −0.29]": {"Mn": -0.021}, "spins along b": {"Mn": -0.008}}}, "structure": {"cell": {"a": 5.302, "b": 6.618, "c": 9.078, "beta": 90.5}, "sites": [["Na", "4f", 0.2179, 0.0012, 0.2787], ["Mn", "2e", 0.772, 0.25, 0.1494], ["C", "2e", 0.7034, 0.25, 0.4246], ["As", "2e", 0.3017, 0.25, 0.929], ["O", "2e", 0.165, 0.25, 0.0942], ["O", "2e", 0.5032, 0.25, 0.3451], ["O", "2e", 0.624, 0.25, 0.9539], ["O", "2e", 0.7133, 0.25, 0.5617], ["O", "2e", 0.9147, 0.25, 0.3469], ["O", "4f", 0.2216, 0.0474, 0.8269]], "relaxed_in": "r²SCAN+U (U = 1.7 eV on Mn)", "starting_structure": "a calculated one from the Materials Project"}, "ground_state": {"method": "r²SCAN+U", "program": "dft", "energy_above_hull_meV_per_atom": 0, "magnetic_order": "ferromagnetic", "kind_of_order_is_decided_in_this_method": false}, "notes_on_the_results": {"notes": ["These values may be far off, even in sign, since it is an insulator whose Mn has 4 of one spin's d orbitals, and none of the other's, over 80% full.", "Spin–orbit coupling is added to the collinear state by second variation. In r²SCAN the spin moments within atomic spheres are Mn 3.35, O1 0.05, O2 0.03, O5 −0.04 μB. This calculation leaves out the U, so its moments and gap differ from the ground state's. Without spin–orbit coupling, and on a rough k-mesh, the gap is about 0.8 eV.", "The easiest direction comes out as [1 0 −0.29]. Spins along b cost 0.42 meV per magnetic atom more, and along [0.85 0 1], the hardest, 0.75. The barrier between the first two is K = 0.42 MJ/m³.", "In meV per magnetic atom, the energy along b less that along [1 0 −0.29] is made of +0.42 from spin–orbit coupling in second variation and +0.00 from the dipolar fields between the atoms (without a sample's shape). Half the change in each element's spin–orbit energy is Na +0.00, Mn +0.43, C +0.00, As +0.00, O −0.02. That splits what two elements cause together equally between them, and would add up to the first part if second order were exact.", "Orbital moments are means over a site's atoms, projected on orthogonalised (Löwdin) atomic orbitals, in second variation, and positive where parallel to the atom's spin.", "The dipolar part is summed over the spin density of the run without spin–orbit coupling. It leaves out each atom's field on itself, taking an atom to be all the points that lie nearest to it. With touching spheres as the atoms, it would be +0.02 meV per magnetic atom, in place of +0.00.", "In its projected form, r²SCAN sees the spin density only along the direction that is being tested, so a tilt of the spins away from that direction has no exchange field.", "The finest k-mesh has 384 points, with a smearing of 0.05 eV. The directions are compared by their free energies at that smearing. The PAW data and the cutoff, of 594 eV, are the defaults of the DFT code.", "The remaining notes are on the crystal's structure and ground state.", "The magnetic order is undecided, since the lowest states are too close to rank with confidence."]}, "run_times": {"this_property": ["r²SCAN single point (24 atoms, 48 k-points, spin-polarised): 40 s on 4 vCPUs (Intel Xeon).", "NumPy and SciPy, dipolar sum over the spin density: 22 s on 4 vCPUs (Intel Xeon).", "r²SCAN single point with force-theorem magnetic anisotropy, continued from the converged state (24 atoms, 48 k-points, 384-point k-mesh for the non-self-consistent bands, spin-polarised): 5.6 min on 4 vCPUs (Intel Xeon).", "Together these used 26 vCPU-minutes."]}}